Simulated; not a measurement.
{"material": "amorphous Hf₆₂Zr₃₃La₅ oxide", "nominal_atomic_percent": {"Hf": 20.84, "La": 1.68, "O": 66.39, "Zr": 11.09}, "how_its_cells_were_made": "The learned potential PET-MAD-S 1.6 cooled 6 melts of about 101 atoms (starting temperature 4300 to 4500 K) at 94 to 290 K/ps, with its pressure corrected to DFT's, to 45% of their starting temperature, and then to 300 K in a few ps. VASP, in r²SCAN+rVV10 without spin, then relaxed each glass's atoms and volume at 0 K. Springs kept the hot anions from pairing. So fast a quench leaves more disorder than a real glass has, and the composition may really crystallise or unmix.", "cells": 6, "density": {"method": "The volume that VASP's r²SCAN+rVV10 gave after the learned potential's quench.", "known_error": "It was 4% from the measured density (root mean square) in 45 oxide glasses and dense films.", "g_per_cm3": 8.05}, "thermal_conductivity": {"method": "Calculated by the harmonic theory of Allen and Feldman, in r²SCAN+rVV10 without spin, by our plane-wave PAW DFT code. That relaxed each cell's atoms again at its volume, to 0.003 eV/Å, and found its force constants by perturbation theory, at 500 eV and Γ. They were interpolated to 4×4×4 wavevectors, with the long-ranged forces of the Born charges. A mode's diffusivity sums its couplings to the others by the heat flux, and we gave that sum's delta function a Gaussian's standard deviation of 1.1 to 1.2 meV, which is four spacings of the lower half of the modes. The modes have Bose–Einstein statistics, and the structure is frozen at every temperature. Anharmonicity, the long free paths of sound waves, any electrons' heat and a film's interfaces are left out.", "known_error": "It usually reads low, and it failed its check on films. For about 55 bulk oxide glasses at room temperature, it gave a median 0.8 of the measured value, and 0.65 to 1.1 for eight in ten. About a quarter of those were measured as diffusivities, which we multiplied by our own heat capacities. For 19 oxide and nitride films the median was 0.8 too, but that range was 0.5 to 1.6, and it predicted the changes between one laboratory's films no better than assuming none. In–Zn and In–Ga–Zn oxides read 0.45 to 0.75, and no oxide of Hf or Zr could be checked. Other temperatures are nearly unchecked, and the cold values can be much lower still, as Si₃N₄'s was at 100 K.", "numerical_tests": "In tests on three to fourteen oxide cells each, other k-points, a higher cutoff or HSE06 moved the value at 300 K by under 2%. Twice the atoms moved Al₂O₃'s by 2%, and SiO₂'s by −1 ± 8%. VASP's force constants, with our own sum, agreed within 3% in two cells.", "cautions": ["Some of these results are doubtful; see the notes after them."], "at_300_k_w_per_m_k": 0.891, "its_standard_error_over_the_cells": 0.02, "by_cell_at_300_k_w_per_m_k": {"1": 0.939, "2": 0.82, "3": 0.879, "4": 0.929, "5": 0.92, "6": 0.858}, "thermal_diffusivity_at_300_k_mm2_per_s": 0.351, "by_temperature_w_per_m_k": {"100 K": 0.43, "150 K": 0.602, "200 K": 0.732, "250 K": 0.825, "300 K": 0.891, "400 K": 0.973, "500 K": 1.02, "600 K": 1.05}, "notes_on_the_results": {"cautions": ["In cell 1, some interpolated modes away from Γ are imaginary, and are left out.", "In cell 1, halving or doubling the Gaussian changes the value at 100 K by 10%."]}}, "minimum_thermal_conductivity": {"method": "Cahill and Pohl's formula, for comparison, with the speeds of sound from Voigt's averages of VASP's r²SCAN+rVV10 elastic constants. For those a learned potential proposed how the ions follow a strain.", "known_error": "For about 75 oxides and nitrides, the value at 300 K was a median 1.0 times the measured one, and 0.7 to 1.6 for eight in ten. Such cells' Young's moduli average about a fifth under the measured ones, so the speeds are probably a tenth low.", "longitudinal_and_transverse_speeds_km_per_s": [4.99, 2.57], "at_300_k_w_per_m_k": 0.94, "at_high_temperature_w_per_m_k": 1.0}, "thermodynamics": {"method": "Our harmonic sums over the same r²SCAN+rVV10 modes of our DFT code, at constant volume.", "known_error": "They weren't checked against measurements. They leave out anharmonicity, expansion, the glass transition and the configurational entropy.", "heat_capacity_j_per_g_k": {"100 K": 0.13, "150 K": 0.197, "200 K": 0.249, "250 K": 0.287, "300 K": 0.315, "400 K": 0.351, "500 K": 0.371, "600 K": 0.383}, "vibrational_entropy_at_300_k_j_per_k_and_mole_of_atoms": 20.1, "zero_point_energy_mev_per_atom": 66.9}, "vibrations": {"method": "Our sums over the same harmonic r²SCAN+rVV10 modes and Allen–Feldman diffusivities of our DFT code, with the cells pooled. A participation ratio is 1 where all atoms share a mode's energy equally.", "known_error": "They weren't checked against measurements. In four cells of various glasses, VASP's wavenumbers agreed within about 5 cm⁻¹ (root mean square). So small a cell describes the lowest band poorly, and overstates a localised mode's participation ratio.", "columns": ["per cent of the modes", "their mean diffusivity in mm²/s", "per cent of the conductivity at 300 K", "their mean participation ratio at Γ", "per cent of the infrared intensity at Γ, by the Born charges of every cell"], "by_wavenumber_per_cm": {"0 to 50": [1.8, 0.879, 5.9, 0.18, 0.2], "50 to 100": [7.5, 0.477, 13.2, 0.23, 0.8], "100 to 150": [9.9, 0.404, 14.6, 0.26, 1.7], "150 to 200": [8.9, 0.363, 11.4, 0.34, 3.4], "200 to 250": [8.5, 0.304, 8.8, 0.37, 6.7], "250 to 300": [7.6, 0.292, 7.2, 0.39, 13.8], "300 to 350": [7.3, 0.312, 7.0, 0.39, 13.9], "350 to 400": [7.1, 0.327, 6.7, 0.38, 15.4], "400 to 450": [7.4, 0.332, 6.5, 0.35, 13.5], "450 to 500": [7.2, 0.307, 5.5, 0.34, 9.8], "500 to 550": [6.6, 0.29, 4.4, 0.31, 7.2], "550 to 600": [5.7, 0.276, 3.2, 0.3, 5.3], "600 to 650": [3.8, 0.27, 1.9, 0.27, 2.6], "650 to 700": [3.5, 0.305, 1.8, 0.29, 2.1], "700 to 750": [3.3, 0.258, 1.3, 0.25, 1.4], "750 to 800": [2.9, 0.166, 0.6, 0.16, 1.2], "800 to 850": [0.9, 0.076, 0.1, 0.06, 0.6], "850 to 900": [0.2, 0.059, 0.0, 0.02, 0.3]}}, "dielectric_response": {"method": "Perturbation theory in r²SCAN+rVV10 by our DFT code, on a shifted 2×2×2 mesh, with the ions' part from the harmonic modes at Γ. One soft mode can dominate that part in a cell, so these are medians over every cell.", "known_error": "These weren't themselves checked against measurements. In 356 oxide cells both constants were a median 2% above those of a method in VASP, whose static constant erred by about 25% against measured oxides. That one was 1.6 to 1.8 times too high for five of nine films with much La or Zr, and only 0.4 to 0.6 of the four highest measured constants, those of Nb₂O₅, SrTa₂O₆, LaLuO₃ and a bismuth borate.", "electronic_dielectric_constant": 4.56, "static_dielectric_constant": 23.2, "mean_born_charges_e": {"Hf": 5.03, "La": 4.36, "O": -2.54, "Zr": 5.15}}, "notes_on_the_results": {"remarks": ["1 of the 6 melts showed Bragg peaks at first, and ended amorphous only when cooled again, faster."]}, "run_times": ["r²SCAN+rVV10 relaxation, perturbation theory with a field and Allen–Feldman sums in our DFT code, 6 runs (99 to 101 atoms): 780 to 917 s each on 16 vCPUs (AMD EPYC)."]}